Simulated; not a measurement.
{"formula": "Mn(SO4)2", "space_group": "C2/m", "property": "band gap", "method": {"name": "HSE06, without phonons or spin–orbit coupling", "program": "dft", "known_error": "In our tests on 44 magnetic insulators of 3d metals, HSE06 missed the measured gap, mostly an edge of absorption, by 0.7 eV on average, and was usually too wide."}, "notes": ["Whether the gap is direct is judged in the zone of the magnetic cell, which is twice as large as the crystal's primitive cell and folds its bands.", "Excitations within a partly filled d shell can absorb light far below this gap.", "The remaining notes are on the crystal's structure and ground state.", "r²SCAN+U+rVV10 can choose the wrong magnetic order, or give one to a crystal that really has none."], "caution": "The crystal's structure or ground state is in some doubt; see the notes after the results.", "values": {"band_gap_eV": 3.11, "gap_type": "indirect", "least_direct_gap_eV": 3.18, "sizes_of_the_largest_moments_within_atomic_spheres_μB": {"Mn": 2.75}}, "structure": {"cell": {"a": 9.196, "b": 6.656, "c": 4.486, "beta": 98.91}, "sites": [["Mn", "2a", 0, 0, 0], ["S", "4i", 0.1954, 0, 0.6547], ["O", "4i", 0.1641, 0, 0.3171], ["O", "4i", 0.3498, 0, 0.7463], ["O", "8j", 0.1126, 0.1724, 0.777]], "relaxed_in": "r²SCAN+U+rVV10 (U = 1.7 eV on Mn)", "starting_structure": "a calculated one from the Alexandria database"}, "ground_state": {"method": "r²SCAN+U+rVV10", "program": "dft", "energy_above_hull_meV_per_atom": 63, "band_gap_eV": 1.99, "magnetic_order": "antiferromagnetic"}, "notes_on_the_results": {"notes": ["The remaining notes are on the crystal's structure and ground state.", "The crystal's relaxation moved far from the starting structure."]}, "run_times": {"this_property": ["HSE06 single point with band energies (22 atoms, 30 k-points, bands at 7 k-points, spin-polarised): 53 s on 16 vCPUs (AMD EPYC)."]}}